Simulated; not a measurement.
{"formula": "Y4PdPt3", "space_group": "Pm", "property": "surface energy and work function", "of": {"face": "(0 0 1)", "terminations": ["Pd, with Y at 1.00 Å beneath it as cut", "Pt, with Y at 1.03 Å beneath it as cut"]}, "method": {"name": "r²SCAN on a slab", "program": "dft", "known_error": "In our r²SCAN tests, work functions were 0.2 eV too low on average and up to 0.7 (37 faces of 16 crystals), and five elements' mean surface energies within 21% of measurement; compounds' are untested."}, "notes": ["The surface stress is rough: in our test on one face of a metal, it went from 0.8 to 1.9 N/m with the mesh and the thickness.", "The cut breaks 12.0 Y–Pd (3.00 to 3.02 Å), 12.0 Y–Pt (2.99 to 3.01 Å) and 8.0 Pd–Pt (2.87 Å) bonds per nm², for the two new faces together.", "The slab's two sides differ, so its energy and stress are their means, and any pair of numbers is in the order of the terminations.", "The slab is bare and stoichiometric. A learned potential (PET-OMat) chose its cut and starting positions, from which r²SCAN relaxed it, with its middle held. A reconstruction may have been missed, and no other thickness was tried.", "The values leave out spin–orbit coupling."], "structure": {"cell": {"a": 5.55, "b": 4.516, "c": 7.055, "beta": 89.92}, "sites": [["Y", "1a", 0, 0, 0], ["Y", "1a", 0.2136, 0, 0.5017], ["Y", "1b", 0.4966, 0.5, 0.8627], ["Y", "1b", 0.7184, 0.5, 0.3706], ["Pd", "1a", 0.5111, 0, 0.1424], ["Pt", "1a", 0.7003, 0, 0.6415], ["Pt", "1b", 0.0103, 0.5, 0.7286], ["Pt", "1b", 0.2083, 0.5, 0.2248]], "relaxed_in": "r²SCAN", "starting_structure": "a calculated one from the Open Quantum Materials Database", "slab": {"atoms": 16, "thickness_A": 14.1, "surface_cell": {"a": 4.52, "b": 5.55, "gamma": 90.0}}}, "values": {"mean_surface_energy_J_per_m2": 1.31, "work_function_eV": [3.83, 3.88], "mean_tensile_surface_stress_averaged_over_directions_N_per_m": 0.9, "outer_atoms_move_out_from_slab_middle_A": [{"Pd": -0.2}, {"Pt": -0.26}]}, "ground_state": {"method": "r²SCAN", "program": "dft", "energy_above_hull_meV_per_atom": 0, "magnetic_order": "none"}, "notes_on_the_results": {"notes": ["Another cut of this face gives 1.4 J/m², as the mean of its two sides."]}, "run_times": {"this_property": ["The learned potential PET-OMat, first guess at the structure, which DFT may not use (8 atoms): 8 s on 4 vCPUs (AMD EPYC).", "The learned potential PET-OMat, screening and relaxations of candidate slabs, 3 runs (at most 112 atoms): from 55 s (1 face) to 2.6 min (15 faces) on 16 vCPUs, summing to 4.6 min.", "r²SCAN relaxation in a fixed cell, 5 runs (cell with vacuum): from 27 s (16 atoms, 56 k-points, 4 steps) to 3.4 min (32 atoms, 28 k-points, 4 steps) on 16 vCPUs, summing to 6.0 min.", "r²SCAN single point, 8 runs: from 38 s (8 atoms, 1,200 k-points) to 2.7 min (32 atoms, 50 k-points, cell with vacuum) on 16 vCPUs (Intel Xeon), summing to 10 min.", "Together these used 5.6 vCPU-hours.", "These runs were for 5 cuts of its faces together."]}}